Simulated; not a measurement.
{"series": "the step X–H + H on an anion → bare X + H₂, in a cell of charge +1 (X is the site's own atom), at the dangling bonds in a stack of HfO₂/SiO₂ on Si₀.₇₅Ge₀.₂₅(001)", "what_changes": "the site", "about": "These values are gathered from the members' own records, and the series may have further members that aren't given here. A pair of members is compared in the methods that have both. The methods disagree on it if two put it in opposite orders, each by more than any stated margin, and it's otherwise too close to tell if one is within that margin. Signs are counted likewise. A percentage is null where the mean size is within the margin. Agreement between methods doesn't show that they're right.", "quantities": [{"quantity": "the barrier from the start, in eV", "methods_and_checks": ["Plane-wave PAW DFT, with waves that fade out about a cutoff of 510 eV and end at 561, the one k-point (¼, ¼, ¼) and 0.01 eV of Gaussian smearing. A learned potential proposed each route, and r²SCAN and HSE06 each relaxed its ends and its elastic band, unless a member's note says otherwise. The other hybrids are single points on HSE06's path, and the other functionals on r²SCAN's. Each member has its own lowest route, so the partner atoms can differ, as well as what the series changes. A route has a start and an end. Each is this route's own local minimum, with the reactants or the products side by side, and their lowest form can lie well under it. A site alone was relaxed once from the clean stack's structure, with no search for lower forms. Against 10 measured activation energies of H₂'s reaction with dangling bonds and of the H's loss, with zero-point terms, HSE06 was 0.35 eV off on average (16% of their size). That missed our marks, but beat predicting no change between like cases. The others' mean misses were: HISS 0.36 eV (17%), r²SCAN 0.39 eV (18%). At the Si and Ge of a channel, its barriers counted from H₂ in the gas were on average 0.33 eV too low (21%), and its energies to free an H atom 0.48 eV too high (18%). Some of the measured barriers count from H₂ dissolved in the oxide, which could move that first error by 0.1 eV (6%) either way. Those are all in Si, SiGe, SiC or SiO₂, and no other material's, passivant's or step's energy was checked. For HfO₂/SiO₂ on Si₀.₇₅Ge₀.₂₅(001), the HSE06 barrier for holes from amorphous HfO₂ into amorphous SiO₂, as a mean over its interfaces, is 0.54 eV (53%) under the median of 2 laboratories' measurements. "], "members": [{"member": "a dangling bond on Si, backed by one Ge, one O and one Si, at H102, 0.6 Å into the Si₀.₇₅Ge₀.₂₅ from interface 1, the upper (001) face of Si₀.₇₅Ge₀.₂₅ under SiO₂", "note": "In r²SCAN another route's start, with the reactants placed otherwise, lies 0.08 eV under this one's, so the barrier from there is that much higher.", "HSE06": 0.25, "HISS": 0.32, "r²SCAN": 0.17}, {"member": "a dangling bond on Si, backed by two Ge and one O, at H114, 0.4 Å into the Si₀.₇₅Ge₀.₂₅ from interface 4, the lower (001) face of Si₀.₇₅Ge₀.₂₅ under SiO₂", "note": "In r²SCAN another route's start, with the reactants placed otherwise, lies 0.95 eV under this one's, so the barrier from there is that much higher.", "HSE06": 0.88, "HISS": 1.04, "r²SCAN": 0.74}, {"member": "a dangling bond on Si, backed by two Ge and one Si, at H116, 0.6 Å into the Si₀.₇₅Ge₀.₂₅ from interface 4, the lower (001) face of Si₀.₇₅Ge₀.₂₅ under SiO₂", "note": "In HSE06 the program warned that an end may lie above its minimum, which would make the barrier from it too low. In HSE06 the path dips at least 0.07 eV under its end on that side of the top, so the barrier from that dip is higher.", "HSE06": 0.47, "HISS": 0.57, "r²SCAN": 0.41}, {"member": "a dangling bond on Si, backed by two Si and one Ge, at H104, 0.4 Å into the Si₀.₇₅Ge₀.₂₅ from interface 1, the upper (001) face of Si₀.₇₅Ge₀.₂₅ under SiO₂", "note": "In r²SCAN another route's start, with the reactants placed otherwise, lies 0.18 eV under this one's, so the barrier from there is that much higher.", "HSE06": 1.15, "HISS": 1.27, "r²SCAN": 1.05}], "agreement": {"margin": 0.05, "all methods": {"on_each_member's_sign": {"agree": 4, "disagree": 0}, "on_each_pair's_order": {"agree": 6, "disagree": 0}}, "HISS against HSE06": {"on_each_member's_sign": {"agree": 4, "disagree": 0}, "on_each_pair's_order": {"agree": 6, "disagree": 0}, "mean_difference": 0.113, "mean_absolute_difference_as_percent_of_the_mean_size": 16.4, "mean_absolute_difference_in_changes_between_members_as_percent_of_their_mean_size": 9.3}, "r²SCAN against HSE06": {"on_each_member's_sign": {"agree": 4, "disagree": 0}, "on_each_pair's_order": {"agree": 6, "disagree": 0}, "mean_difference": -0.095, "mean_absolute_difference_as_percent_of_the_mean_size": 13.8, "mean_absolute_difference_in_changes_between_members_as_percent_of_their_mean_size": 8.4}}}, {"quantity": "the reverse barrier, in eV", "methods_and_checks": ["Plane-wave PAW DFT, with waves that fade out about a cutoff of 510 eV and end at 561, the one k-point (¼, ¼, ¼) and 0.01 eV of Gaussian smearing. A learned potential proposed each route, and r²SCAN and HSE06 each relaxed its ends and its elastic band, unless a member's note says otherwise. The other hybrids are single points on HSE06's path, and the other functionals on r²SCAN's. Each member has its own lowest route, so the partner atoms can differ, as well as what the series changes. A route has a start and an end. Each is this route's own local minimum, with the reactants or the products side by side, and their lowest form can lie well under it. A site alone was relaxed once from the clean stack's structure, with no search for lower forms. Against 10 measured activation energies of H₂'s reaction with dangling bonds and of the H's loss, with zero-point terms, HSE06 was 0.35 eV off on average (16% of their size). That missed our marks, but beat predicting no change between like cases. The others' mean misses were: HISS 0.36 eV (17%), r²SCAN 0.39 eV (18%). At the Si and Ge of a channel, its barriers counted from H₂ in the gas were on average 0.33 eV too low (21%), and its energies to free an H atom 0.48 eV too high (18%). Some of the measured barriers count from H₂ dissolved in the oxide, which could move that first error by 0.1 eV (6%) either way. Those are all in Si, SiGe, SiC or SiO₂, and no other material's, passivant's or step's energy was checked. For HfO₂/SiO₂ on Si₀.₇₅Ge₀.₂₅(001), the HSE06 barrier for holes from amorphous HfO₂ into amorphous SiO₂, as a mean over its interfaces, is 0.54 eV (53%) under the median of 2 laboratories' measurements. "], "members": [{"member": "a dangling bond on Si, backed by one Ge, one O and one Si, at H102, 0.6 Å into the Si₀.₇₅Ge₀.₂₅ from interface 1, the upper (001) face of Si₀.₇₅Ge₀.₂₅ under SiO₂", "note": "In r²SCAN another route's start, with the reactants placed otherwise, lies 0.08 eV under this one's, so the barrier from there is that much higher.", "HSE06": 0.25, "HISS": 0.24, "r²SCAN": 0.3}, {"member": "a dangling bond on Si, backed by two Ge and one O, at H114, 0.4 Å into the Si₀.₇₅Ge₀.₂₅ from interface 4, the lower (001) face of Si₀.₇₅Ge₀.₂₅ under SiO₂", "note": "In r²SCAN another route's start, with the reactants placed otherwise, lies 0.95 eV under this one's, so the barrier from there is that much higher.", "HSE06": 0.58, "HISS": 0.69, "r²SCAN": 0.61}, {"member": "a dangling bond on Si, backed by two Ge and one Si, at H116, 0.6 Å into the Si₀.₇₅Ge₀.₂₅ from interface 4, the lower (001) face of Si₀.₇₅Ge₀.₂₅ under SiO₂", "note": "In HSE06 the program warned that an end may lie above its minimum, which would make the barrier from it too low. In HSE06 the path dips at least 0.07 eV under its end on that side of the top, so the barrier from that dip is higher.", "HSE06": 0.5, "HISS": 0.51}, {"member": "a dangling bond on Si, backed by two Si and one Ge, at H104, 0.4 Å into the Si₀.₇₅Ge₀.₂₅ from interface 1, the upper (001) face of Si₀.₇₅Ge₀.₂₅ under SiO₂", "note": "In r²SCAN another route's start, with the reactants placed otherwise, lies 0.18 eV under this one's, so the barrier from there is that much higher.", "HSE06": 0.85, "HISS": 0.88, "r²SCAN": 0.95}], "agreement": {"margin": 0.05, "all methods": {"on_each_member's_sign": {"agree": 4, "disagree": 0}, "on_each_pair's_order": {"agree": 6, "disagree": 0}}, "HISS against HSE06": {"on_each_member's_sign": {"agree": 4, "disagree": 0}, "on_each_pair's_order": {"agree": 6, "disagree": 0}, "mean_difference": 0.035, "mean_absolute_difference_as_percent_of_the_mean_size": 7.3, "mean_absolute_difference_in_changes_between_members_as_percent_of_their_mean_size": 20.2}, "r²SCAN against HSE06": {"on_each_member's_sign": {"agree": 3, "disagree": 0}, "on_each_pair's_order": {"agree": 3, "disagree": 0}, "mean_difference": 0.06, "mean_absolute_difference_as_percent_of_the_mean_size": 10.7, "mean_absolute_difference_in_changes_between_members_as_percent_of_their_mean_size": 11.7}}}, {"quantity": "the reaction energy, in eV", "methods_and_checks": ["Plane-wave PAW DFT, with waves that fade out about a cutoff of 510 eV and end at 561, the one k-point (¼, ¼, ¼) and 0.01 eV of Gaussian smearing. A learned potential proposed each route, and r²SCAN and HSE06 each relaxed its ends and its elastic band, unless a member's note says otherwise. The other hybrids are single points on HSE06's path, and the other functionals on r²SCAN's. Each member has its own lowest route, so the partner atoms can differ, as well as what the series changes. A route has a start and an end. Each is this route's own local minimum, with the reactants or the products side by side, and their lowest form can lie well under it. A site alone was relaxed once from the clean stack's structure, with no search for lower forms. Against 10 measured activation energies of H₂'s reaction with dangling bonds and of the H's loss, with zero-point terms, HSE06 was 0.35 eV off on average (16% of their size). That missed our marks, but beat predicting no change between like cases. The others' mean misses were: HISS 0.36 eV (17%), r²SCAN 0.39 eV (18%). At the Si and Ge of a channel, its barriers counted from H₂ in the gas were on average 0.33 eV too low (21%), and its energies to free an H atom 0.48 eV too high (18%). Some of the measured barriers count from H₂ dissolved in the oxide, which could move that first error by 0.1 eV (6%) either way. Those are all in Si, SiGe, SiC or SiO₂, and no other material's, passivant's or step's energy was checked. For HfO₂/SiO₂ on Si₀.₇₅Ge₀.₂₅(001), the HSE06 barrier for holes from amorphous HfO₂ into amorphous SiO₂, as a mean over its interfaces, is 0.54 eV (53%) under the median of 2 laboratories' measurements. "], "members": [{"member": "a dangling bond on Si, backed by one Ge, one O and one Si, at H102, 0.6 Å into the Si₀.₇₅Ge₀.₂₅ from interface 1, the upper (001) face of Si₀.₇₅Ge₀.₂₅ under SiO₂", "note": "In r²SCAN another route's start, with the reactants placed otherwise, lies 0.08 eV under this one's, so the barrier from there is that much higher.", "HSE06": 0.0, "HISS": 0.07, "r²SCAN": -0.13}, {"member": "a dangling bond on Si, backed by two Ge and one O, at H114, 0.4 Å into the Si₀.₇₅Ge₀.₂₅ from interface 4, the lower (001) face of Si₀.₇₅Ge₀.₂₅ under SiO₂", "note": "In r²SCAN another route's start, with the reactants placed otherwise, lies 0.95 eV under this one's, so the barrier from there is that much higher.", "HSE06": 0.3, "HISS": 0.35, "r²SCAN": 0.13}, {"member": "a dangling bond on Si, backed by two Ge and one Si, at H116, 0.6 Å into the Si₀.₇₅Ge₀.₂₅ from interface 4, the lower (001) face of Si₀.₇₅Ge₀.₂₅ under SiO₂", "note": "In HSE06 the program warned that an end may lie above its minimum, which would make the barrier from it too low. In HSE06 the path dips at least 0.07 eV under its end on that side of the top, so the barrier from that dip is higher.", "HSE06": -0.03, "HISS": 0.06}, {"member": "a dangling bond on Si, backed by two Si and one Ge, at H104, 0.4 Å into the Si₀.₇₅Ge₀.₂₅ from interface 1, the upper (001) face of Si₀.₇₅Ge₀.₂₅ under SiO₂", "note": "In r²SCAN another route's start, with the reactants placed otherwise, lies 0.18 eV under this one's, so the barrier from there is that much higher.", "HSE06": 0.3, "HISS": 0.4, "r²SCAN": 0.1}], "agreement": {"margin": 0.05, "all methods": {"on_each_member's_sign": {"agree": 2, "disagree": 1, "too_close_to_tell": 1}, "on_each_pair's_order": {"agree": 4, "disagree": 0, "too_close_to_tell": 2}}, "HISS against HSE06": {"on_each_member's_sign": {"agree": 2, "disagree": 0, "too_close_to_tell": 2}, "on_each_pair's_order": {"agree": 4, "disagree": 0, "too_close_to_tell": 2}, "mean_difference": 0.0775, "mean_absolute_difference_as_percent_of_the_mean_size": 49.2, "mean_absolute_difference_in_changes_between_members_as_percent_of_their_mean_size": 13.2}, "r²SCAN against HSE06": {"on_each_member's_sign": {"agree": 2, "disagree": 0, "too_close_to_tell": 1}, "on_each_pair's_order": {"agree": 2, "disagree": 0, "too_close_to_tell": 1}, "mean_difference": -0.167, "mean_absolute_difference_as_percent_of_the_mean_size": 83.3, "mean_absolute_difference_in_changes_between_members_as_percent_of_their_mean_size": 23.3}}}]}